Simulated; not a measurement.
{"formula": "Ba(OH)Br", "space_group": "Pnma", "property": "point defect", "of": {"defect": "Br on O's site"}, "method": {"name": "HSE06 supercell at one k-point, with the atoms held where r²SCAN left them after a search in PBEsol, and corrected for its size", "program": "VASP 6.6.1, with our DFT code for the band gap and the permittivities, and pydefect 0.10.1 for the correction"}, "notes": ["Charges from +1 to −1 were calculated, in a supercell of 64 atoms whose images lie 11.6 Å apart. There, at one mean-value k-point, away from Γ, VASP relaxed 13 defect structures with PBEsol, and then, with r²SCAN, the best at each charge that the defect held. A relaxation stops, often at its first step in the second functional, once it is predicted to gain under 4 meV more in the first or 8 meV in the second, and that gain is counted. One that runs out of steps may have up to 50 meV left. The size correction (after Kumagai and Oba) uses a static permittivity of 7.3 to 12.3 by axis.", "Only the nearest neighbours are listed, so longer bonds may be left out.", "The remaining notes are on the crystal's structure and ground state.", "The gap in r²SCAN is typically 20 to 30% too narrow, by our tests."], "caution": "Some of these results are doubtful; see the notes after them.", "structure": {"cell": {"a": 7.606, "b": 4.391, "c": 10.523}, "sites": [["Ba", "4c", 0.1966, 0.25, 0.0919], ["O", "4c", 0.3612, 0.25, 0.4624], ["H", "4c", 0.2645, 0.25, 0.4032], ["Br", "4c", 0.4654, 0.25, 0.8227]], "relaxed_in": "r²SCAN", "starting_structure": "a calculated one from the Materials Project"}, "values": {"host_band_gap_eV": 5.75, "stable_charges": [1, -1], "transition_levels": [{"charges": "+1/-1", "above_valence_band_eV": 4.15, "below_conduction_band_eV": 1.6}]}, "ground_state": {"method": "r²SCAN", "program": "our DFT code", "energy_above_hull_meV_per_atom": 0, "magnetic_order": "none"}, "notes_on_the_results": {"notes": ["VASP then ran HSE06 on four of the defect's structures and on the perfect cell, with the atoms held. Those are the states that were stable in r²SCAN or might become so, and the hybrid hasn't tested any other charge. The valence-band top is the perfect cell's highest level, moved by r²SCAN's step from its k-point to the true top, and the gap of 5.7 eV is HSE06's by our DFT code.", "As the Fermi level rises through the gap, the defect's charge goes from +1 to −1. (+1/−1) lies 4.15 eV above the valence-band top and 1.60 eV below the conduction-band bottom. It takes more than one electron at once (negative U), and there the charge 0 lies 1.22 eV higher.", "Counting from the valence-band top, the study from r²SCAN's energies, in the same gap, has (+1/−1) at 4.06 eV.", "At a charge of +1, it has 4 Ba at 3.11 to 3.28 Å, 2 O at 3.44 to 3.52 Å and 2 Br at 3.57 Å, where O had 1 H at 0.96 Å, 3 Ba at 2.62 Å, 2 O at 3.15 Å and 2 Br at 3.63 Å (of which 1 H is now 4.61 Å away), and lies 0.6 Å off the site, and one H atom has moved 4.2 Å away from the defect's site. At a charge of −1, it has 4 Ba at 3.12 to 3.32 Å, 2 O at 3.51 Å, 2 Br at 3.51 Å and 1 H at 3.72 Å, where O had 1 H at 0.96 Å, 3 Ba at 2.62 Å, 2 O at 3.15 Å and 2 Br at 3.63 Å, and lies 0.7 Å off the site, and one H atom has moved 3.4 Å away from the defect's site.", "At a charge of −1 at least one starting structure didn't settle, or rearranged the whole cell, and is left out.", "HSE06 often makes so wide a gap too narrow, by a few tenths of an eV or, in the widest, by over 2 eV, so levels may lie further from one edge or both than is given, and one just inside the true gap may be missed."], "on_the_method": {"known_error": "This sort of defect wasn't checked systematically, but donors' levels deeper than 0.1 eV were 0.3 eV from measured ones on average, and anion vacancies' 0.5 eV."}}, "run_times": {"this_property": ["Our DFT code, r²SCAN single point (16 atoms, 36 k-points): 8 s on 4 vCPUs (AMD EPYC).", "Our DFT code, HSE06 single point (16 atoms, 20 k-points): 41 s on 16 vCPUs (AMD EPYC).", "Our DFT code, r²SCAN single point with band energies (16 atoms, 72 k-points, bands at 4 k-points): 14 s on 4 vCPUs (AMD EPYC).", "Our DFT code, r²SCAN DFPT Γ-point phonons, permittivity and Born charges with their ground state (16 atoms, 36 k-points, further k-points of its own for the field's response): 35 s on 16 vCPUs (AMD EPYC).", "pydefect, finite-size charge corrections, 17 runs: 1 to 4 s each on 4 vCPUs, summing to 35 s.", "Its runs, timed or not, include those on the perfect crystal, and the semilocal search for the defect's structures."]}}